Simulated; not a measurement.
{"formula": "CsTi5Te8", "space_group": "C2/m", "property": "orbital make-up of the electronic states", "method": {"name": "r²SCAN+rVV10, with Löwdin's projections of the states", "program": "our DFT code", "known_error": "In our tests on 61 crystals, our DFT code and VASP agreed within 0.05 eV on a centre and 1 point on a share nine times in ten, but another choice of orbitals often changes a share by 10 to 60% of itself, and typically moves a centre by 0.1 eV, or by 0.3 for an early metal's d and 0.7 for a metal's p."}, "notes": ["Our DFT code projects the states on free atoms' orbitals, made orthogonal by Löwdin's method, and our own script averages over energy, so counts and shares are approximate.", "A shell's centre is the mean energy of the middle 80% of its filled states, over all its element's atoms, and its marks are the means around their 10% and 90% points. Its count includes its share of the bonds, so a formally empty shell has one too.", "Energies are from the Fermi level, and states are counted down to −17 eV. A shell may have gaps between its marks, so its centre is a mean and needn't be a level. Weight in a distant band can pull a mark far out, and the centre too.", "Densities of states are of both spins, and are converged to about 5%, except beside narrow peaks and in dips. Those at the Fermi level are averaged over about 0.1 eV, so beside a steep edge they take in its tail.", "The empty d shell of Cs isn't projected on, though those of Ca, Sr and Ba are. So the other atoms' figures take in part of that weight, and can read up to about a fifth higher than they would beside one of those three.", "The rest of the states lies in shells that aren't named, such as most elements' outer s, or in no orbital, as between the atoms. Most metals' empty p shells aren't projected on, so their neighbours' counts and shares take in part of that weight.", "These states are calculated without spin–orbit coupling, which would split Cs 5p and Te 5p.", "The remaining notes are on the crystal's structure and ground state.", "r²SCAN+rVV10 can give a metal moments that are too large, or that the real one lacks, and can choose the wrong order."], "caution": "The crystal's structure or ground state is in some doubt; see the notes after the results.", "structure": {"cell": {"a": 19.209, "b": 3.93, "c": 13.466, "beta": 130.71}, "sites": [["Cs", "2a", 0, 0, 0], ["Ti", "2c", 0, 0, 0.5], ["Ti", "4i", 0.1552, 0, 0.4662], ["Ti", "4i", 0.3238, 0, 0.1523], ["Te", "4i", 0.038, 0, 0.7385], ["Te", "4i", 0.3051, 0, 0.9314], ["Te", "4i", 0.3402, 0, 0.6755], ["Te", "4i", 0.3625, 0, 0.3977]], "relaxed_in": "r²SCAN+rVV10", "starting_structure": "a calculated one from the Open Quantum Materials Database"}, "values": {"filled_shells": {"Cs 5p": {"electrons_per_atom": 6.0, "centre_eV": -9.5, "lower_mark_eV": -10.0, "upper_mark_eV": -9.2}, "Ti 3d": {"electrons_per_atom": 2.9, "centre_eV": -2.11, "lower_mark_eV": -5.5, "upper_mark_eV": -0.2}, "Te 5s": {"electrons_per_atom": 1.8, "centre_eV": -11.6, "lower_mark_eV": -12.4, "upper_mark_eV": -9.6}, "Te 5p": {"electrons_per_atom": 4.5, "centre_eV": -3.22, "lower_mark_eV": -5.0, "upper_mark_eV": -1.6}}, "states_at_the_fermi_level_per_eV_per_atom": 0.38, "mean_states_per_eV_per_atom_in_ranges_from_the_fermi_level": {"−1.5 to 0 eV": 0.37, "−0.3 to 0 eV": 0.6, "0 to 0.3 eV": 0.42, "0 to 1.5 eV": 0.97}, "shares_at_the_fermi_level_percent": {"Ti 3d": 80, "Te 5p": 16, "Te 5s": 1, "the rest": 4}, "states_at_the_fermi_level_per_eV_per_atom_of_its_element": {"Ti 3d": 0.85, "Te 5s": 0.005, "Te 5p": 0.1}}, "ground_state": {"method": "r²SCAN+rVV10", "program": "our DFT code", "energy_above_hull_meV_per_atom": 5, "magnetic_order": "ferrimagnetic"}, "notes_on_the_results": {"notes": ["Within 1.5 eV of the Fermi level the density of states, per eV and atom and averaged over about 0.1 eV, is highest (1.39) at +0.95 eV. Within 1.5 eV of the Fermi level it is lowest (0.18) at −1.00 eV.", "The remaining notes are on the crystal's structure and ground state.", "The crystal lies 5 meV per atom above another structure of this formula, one built by analogy with a form of CsTi₅Se₈, in space group C2/m too but with its atoms arranged differently."]}, "run_times": {"this_property": ["Our DFT code, r²SCAN+rVV10 single point with density of states (14 atoms, 10×10×10 k-mesh, 17×17×17 k-mesh for the density of states, spin-polarised): 14 min on 16 vCPUs (AMD EPYC)."]}}